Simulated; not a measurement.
{"series": "The resistivity of foreign atoms on the Si site of V3Si", "what_changes": "the foreign element", "about": "These values are gathered from the members' own records, and the series may have further members that aren't given here. A pair of members is compared in the methods that have both. The methods disagree on it if two put it in opposite orders, each by more than any stated margin, and it's otherwise too close to tell if one is within that margin. Signs are counted likewise. A percentage is null where the mean size is within the margin. Agreement between methods doesn't show that they're right.", "quantities": [{"quantity": "the added resistivity in the dilute limit, in µΩ·cm per at.%, as a mean over directions", "methods_and_checks": ["The cold residual resistivity of a lone relaxed defect, by plane-wave PAW DFT, with no spin–orbit coupling. This method passed its lab check on elemental metals. The main method differed from the measured residual resistivities of 67 solutes and vacancies, in 12 elemental metals, by 30% on average, where our limit for passing is 35%. The 6 vacancies were off by a factor of 1.6 on average (5 too high), and the 12 solutes in cobalt by a factor of 1.6 on average (11 too low). The worst was a magnetic solute, too low by a factor of 4.9 in r²SCAN, but within a quarter in three other functionals. The main method differed from 6 less certain values, among them Ru's only two, by a factor of 2.3 on average. We found no measurement for Rh, Ir or a compound."], "members": [{"member": "C"}, {"member": "N begun on the Si site, with a host atom displaced"}, {"member": "O bound to a vacancy on the Si site"}, {"member": "Cl"}]}]}